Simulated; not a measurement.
{"formula": "Sr2Ir3CuSn4", "space_group": "P-4m2", "property": "Bader charges", "method": {"name": "r²SCAN, with Bader's analysis of the density", "program": "our DFT code", "known_error": "In our tests on over 100 crystals, our DFT code's and VASP's mean charges of an element differed by 0.01 e in the median, and by about 0.3 e at most, in perchlorates, where our DFT code's match a calculation with all the electrons."}, "notes": ["Sites are numbered by element in the order of the structure's list, and are given only where an element's atoms differ by 0.05 e or more.", "A Bader charge is not an oxidation state: in a salt it's usually smaller, and in an alloy it also counts how the atoms share the space.", "Our own script averages the atoms' charges, and gives any maximum of the density on a bond between two like atoms of a non-metal or metalloid to those atoms.", "Electrons between the atoms, as in an electride, count as an atom's unless the density has a maximum there.", "The values leave out spin–orbit coupling."], "values": {"mean_charges_e": {"Sr": 1.43, "Ir": -1.39, "Cu": -0.2, "Sn": 0.38}, "charges_of_unlike_sites_e": {"Ir1": -1.23, "Ir2": -1.48, "Sn1": 0.54, "Sn2": 0.53, "Sn3": 0.22}, "mean_basin_volumes_Å3": {"Sr": 18.8, "Ir": 27.7, "Cu": 17.2, "Sn": 21.6}}, "structure": {"cell": {"a": 4.587, "c": 10.653}, "sites": [["Sr", "2g", 0, 0.5, 0.2452], ["Ir", "1a", 0, 0, 0], ["Ir", "2g", 0, 0.5, 0.6292], ["Cu", "1b", 0.5, 0.5, 0], ["Sn", "1c", 0.5, 0.5, 0.5], ["Sn", "1d", 0, 0, 0.5], ["Sn", "2g", 0, 0.5, 0.8763]], "relaxed_in": "r²SCAN", "starting_structure": "a calculated one from the Alexandria database"}, "ground_state": {"method": "r²SCAN", "program": "our DFT code", "energy_above_hull_meV_per_atom": 45, "magnetic_order": "none"}, "run_times": {"this_property": ["Our DFT code, r²SCAN single point with Bader charges (10 atoms, 384 k-points): 49 s on 4 vCPUs (AMD EPYC)."]}}